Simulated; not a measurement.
{"formula": "Ba3CoON2", "space_group": "P4/mmm", "property": "band gap", "method": {"name": "HSE06, without phonons or spin–orbit coupling", "program": "dft", "known_error": "In our tests on 44 magnetic insulators of 3d metals, HSE06 missed the measured gap, mostly an edge of absorption, by 0.7 eV on average, and was usually too wide."}, "notes": ["Whether the gap is direct is judged in the zone of the magnetic cell, which is twice as large as the crystal's primitive cell and folds its bands.", "The remaining notes are on the crystal's structure and ground state.", "r²SCAN can choose the wrong magnetic order, or give one to a crystal that really has none."], "values": {"band_gap_eV": 1.86, "gap_type": "direct", "least_direct_gap_eV": 1.86}, "structure": {"cell": {"a": 4.059, "c": 9.258}, "sites": [["Ba", "1a", 0, 0, 0], ["Ba", "2h", 0.5, 0.5, 0.2883], ["Co", "1b", 0, 0, 0.5], ["O", "1c", 0.5, 0.5, 0], ["N", "2g", 0, 0, 0.309]], "relaxed_in": "r²SCAN", "starting_structure": "a calculated one, made by putting other elements into a structure from the Materials Project or the Crystallography Open Database and relaxing it with the learned potential PET-OMat"}, "ground_state": {"method": "r²SCAN", "program": "dft", "energy_above_hull_meV_per_atom": 23, "band_gap_eV": 0.71, "magnetic_order": "antiferromagnetic"}, "run_times": {"this_property": ["HSE06 single point with band energies (14 atoms, 32 k-points, bands at 2 k-points, spin-polarised): 39 s on 16 vCPUs (Intel Xeon).", "PBEsol+U single point (14 atoms, 12 k-points, spin-polarised): 10 s on 4 vCPUs (Intel Xeon).", "PBEsol+U search for the lowest filling of the orbitals (14 atoms, 12 k-points, spin-polarised, light settings): 6.4 min on 4 vCPUs (Intel Xeon).", "PBEsol+U single point (14 atoms, 12 k-points, spin-polarised): 8 s on 16 vCPUs (Intel Xeon).", "HSE06 single point with band energies (14 atoms, 32 k-points, bands at 2 k-points, spin-polarised): 46 min on 16 vCPUs (Intel Xeon).", "Together these used 13 vCPU-hours."]}}